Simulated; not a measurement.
{"property": "XPS core-level shifts at a defect", "host": "wurtzite GaN", "formula": "GaN", "space_group": "P6_3mc", "defect": "B on a site of Ga next to a vacancy of Ga", "symbol": "B_Ga–v_Ga(-3)", "charge": -3, "series": ["Core-level shifts of B in wurtzite GaN", "Core-level shifts of the host's atoms around a guest on a site of Ga next to a vacancy of Ga in wurtzite GaN"], "method": "Every value is calculated by DFT, and not measured, in the plane-wave PAW program VASP 6.6.1. The cell has 156 sites, on a lattice from r²SCAN in our DFT code, with one mean-value k-point, a cutoff of 410 eV, a finer grid for the density than usual and the PAW files B_GW, Ga_d_GW and N. The start is the lowest state of this charge in an earlier search of many sites, shapes and spins, in r²SCAN and HSE06. Its relaxation is in the meta-GGA r²SCAN, as a closed shell. That state's bonds, charges and core levels are used to choose at most three atoms, within 5.5 Å of the defect. On that structure, r²SCAN, the screened hybrid HSE06 and the GGA PBEsol give each one's binding energy as the difference of two total energies (ΔSCF), without and with a whole core hole. Its electron leaves the cell, the valence electrons relax, and the atoms and the other core electrons are held. The hole has no spin, and there is no spin–orbit coupling. Such an energy holds a constant of the PAW file, so only its shift is given, from a reference in the same supercell. Our own code aligns each cell with the perfect one by its far atoms' core levels, and takes out the potential of a charged defect's images, as Kumagai and Oba's point charges (Phys. Rev. B 89, 195205) in the crystal's calculated static permittivity. Bader charges are from critic2, with the smooth valence density summed in the whole density's basins, so they can differ from all-electron ones. The warm-ups start from neutral atoms' density, which in a charged cell draws a harmless warning from VASP's mixer (BRMIX).", "definitions": "A positive shift is to a higher binding energy. It's that between two peaks of one sample, with one Fermi level, in the limit of few defects. A defect that moves the Fermi level also moves all the peaks together, which isn't counted. A charged defect's own potential is counted, with no screening by free carriers or by a nearby defect of the other sign. The initial-state part is from the Kohn–Sham core level in the ground state, and the screening part is the rest, which is negative where the electrons screen the hole better than at the reference. The final state is the one that an SCF with a closed shell reached, and there are no satellites, widths or intensities. Few atoms lie beside a dilute defect, so a shift doesn't show that its peak could be seen. A small v is a vacancy.", "lab_check": "This method missed its lab check, whose mark was a mean miss of 25%. On 36 shifts of a host's atom with one or two known bonds changed, r²SCAN's mean miss was 0.63 eV, or 56% of the measured shifts' mean size (59% in HSE06 and 52% in PBEsol). Of the 34 that were measured at 0.3 eV or more, it gave 33 the right sign and 1 almost no shift, but it gave the smaller shift of Si–H in silicon the wrong sign. All are lines of O, C, Si, Ge or As, so no metal's line was checked, and none was measured at a lone defect in a bulk crystal. They are of the same bond at a surface, at an interface or in a film, where its strain, screening and charge differ. Our shift was too large in 13 of the 14 where our defect was charged (mostly O–H), and too small in 15 of the 22 where it was neutral. On 6 shifts between two forms of a guest, mostly in heavily doped or implanted samples, r²SCAN's mean miss was 2.55 eV (89%), with every sign right. Most of that miss is from two shifts in SiO₂ between forms of opposite charge, which it made about 2.5 times too large.", "known_error": "In our tests in r²SCAN, a cell about twice as large moved 35 shifts at 16 charged defects by a mean 0.02 eV (1.5% of their mean size) and at most 0.08, and 12 shifts at 6 neutral ones by a mean 0.04 eV (6%) and at most 0.15, at a deep defect in silicon. A cutoff of 600 eV with harder PAW files for the light elements moved 20 shifts by a mean 0.01 eV (0.7%). Like atoms' core levels in the perfect cells differ by up to 0.04 eV, and mostly by under 0.01, so a shift of under 0.1 eV means little. Searching 61 defects again, with three times the random moves, found a lower state at 7 of their 183 stable charges (4%).", "notes": ["In our test on one pair of gas molecules, the frozen core of this PAW file for B made the B 1s shift 7% larger than all-electron ΔSCF's in PySCF."], "lines": [{"line": "B 1s", "atom": "B1", "which": "the defect's own B", "neighbours_in_r²SCAN": "4 N at 1.50 to 1.72 Å", "Bader_charge_in_r²SCAN_e": 2.18, "against": "the line of B_Ga(0) in the same crystal", "shift_eV": {"r²SCAN": -1.48, "HSE06": -1.49, "PBEsol": -1.46}, "agreement_between_methods": "The three methods agree on the sign. They span 0.03 eV, or 2% of their mean size.", "parts_in_r²SCAN_eV": {"initial_state": -1.52, "screening": 0.04}, "alignment_and_images_included_in_r²SCAN_eV": -1.06, "reference_sites_in_r²SCAN": [{"neighbours": "4 N at 1.66 to 1.68 Å", "Bader_charge_e": 2.17}]}, {"line": "N 1s", "atom": "N2", "which": "the N whose bonds the defect changes most, or one of several such, which is on or near a site of its own, 1.5 Å from the nearest part of the defect", "neighbours_in_r²SCAN": "1 B at 1.50 Å and 2 Ga at 1.90 Å", "Bader_charge_in_r²SCAN_e": -1.8, "against": "the line of N in the perfect crystal", "shift_eV": {"r²SCAN": -2.22, "HSE06": -2.3, "PBEsol": -2.18}, "agreement_between_methods": "The three methods agree on the sign. They span 0.12 eV, or 5% of their mean size.", "parts_in_r²SCAN_eV": {"initial_state": -2.4, "screening": 0.18}, "alignment_and_images_included_in_r²SCAN_eV": -1.12, "reference_sites_in_r²SCAN": [{"neighbours": "4 Ga at 1.95 Å", "Bader_charge_e": -1.61}]}, {"line": "N 1s", "atom": "N6", "which": "of the N at and around the defect, the one with the largest initial-state shift, which is on or near a site of its own, 2.1 Å from the nearest part of the defect", "neighbours_in_r²SCAN": "3 Ga at 1.84 to 1.85 Å", "Bader_charge_in_r²SCAN_e": -1.58, "against": "the line of N in the perfect crystal", "shift_eV": {"r²SCAN": -2.54, "HSE06": -2.63, "PBEsol": -2.47}, "agreement_between_methods": "The three methods agree on the sign. They span 0.16 eV, or 6% of their mean size.", "parts_in_r²SCAN_eV": {"initial_state": -2.6, "screening": 0.06}, "alignment_and_images_included_in_r²SCAN_eV": -1.09, "reference_sites_in_r²SCAN": [{"neighbours": "4 Ga at 1.95 Å", "Bader_charge_e": -1.61}]}], "structure_in_r²SCAN": {"shape": "One B lies on a 4-fold site of Ga, with 4 N at 1.50 to 1.72 Å. A 4-fold site of Ga is empty, 3.19 Å from the B.", "largest_force_eV_per_Å": 0.04, "triplet_above_the_closed_shell_at_this_structure_and_k_point_eV": 2.28, "nearest_and_most_shifted_atoms": {"columns": "atom, x, y and z (Å from the defect's middle), Bader charge (e), and initial-state shift (eV; B 1s, Ga 2p and N 1s) from its own site in the perfect crystal, or for one of the defect's own atoms from its reference", "rows": ["B1 -0.824 -1.367 -0.021 +2.18 -1.52", "N2 -0.947 0.027 -0.572 -1.80 -2.40", "N3 0.571 -2.189 -0.546 -1.71 -0.87", "N4 -2.185 -2.268 -0.531 -1.70 -0.90", "N5 -0.791 -1.405 1.699 -1.70 -0.91", "N6 2.556 0.392 -0.671 -1.58 -2.60", "N7 0.826 3.383 -0.674 -1.59 -2.49", "N8 0.831 1.377 2.165 -1.59 -2.53", "Ga9 -0.737 0.382 -2.426 +1.60 -1.21", "Ga10 -2.267 1.254 0.018 +1.61 -1.19", "Ga11 -2.309 -2.280 -2.507 +1.59 -0.76", "Ga12 2.285 -1.296 0.015 +1.60 -1.34", "Ga13 -3.868 -1.382 0.014 +1.59 -0.74", "Ga14 -0.725 0.430 2.472 +1.60 -1.34", "Ga15 0.775 -2.275 -2.519 +1.59 -0.83", "Ga16 -2.321 -2.291 2.540 +1.59 -0.75", "Ga17 2.406 0.463 -2.511 +1.60 -1.41", "Ga18 2.389 0.472 2.573 +1.61 -1.38", "Ga19 0.825 3.195 -2.518 +1.60 -1.34", "Ga20 3.969 1.358 0.014 +1.61 -1.37"]}, "references": {"B_Ga(0)": "One B lies on a 4-fold site of Ga, with 4 N at 1.66 to 1.68 Å."}, "primitive_cell_Å": ["3.1839 0.0000 0.0000", "-1.5920 2.7574 0.0000", "0.0000 0.0000 5.1846"], "supercell_matrix": [[3, -1, 1], [-2, -3, 2], [1, -2, -2]], "nearest_image_Å": 12.6}, "run_times": ["r²SCAN relaxation in VASP, with core levels and a triplet's single point, 2 runs (155 to 156 atoms): 773 to 1,988 s each on 16 vCPUs (AMD EPYC).", "r²SCAN relaxation of the perfect cell in VASP, with core levels (156 atoms): 701 s on 16 vCPUs (AMD EPYC).", "r²SCAN single point in VASP, and its Bader charges in critic2, 3 runs (155 to 156 atoms): 518 to 605 s each on 16 vCPUs (AMD EPYC).", "r²SCAN single points without a core hole and with each, in VASP, from a semilocal warm-up, 3 runs (155 to 156 atoms): 958 to 1,973 s each on 16 vCPUs (AMD EPYC).", "HSE06 single point without a core hole, in VASP, from a semilocal warm-up, 3 runs (155 to 156 atoms): 2,788 to 3,111 s each on 16 vCPUs (AMD EPYC).", "HSE06 single point with a core hole, in VASP, from a semilocal warm-up, 5 runs (155 to 156 atoms): 1,786 to 3,179 s each on 16 vCPUs (AMD EPYC, Intel Xeon).", "PBEsol single points without a core hole and with each, in VASP, from a semilocal warm-up, 3 runs (155 to 156 atoms): 486 to 1,246 s each on 16 vCPUs (AMD EPYC).", "PBEsol single point without a core hole, in VASP, from a semilocal warm-up (156 atoms): 181 s on 16 vCPUs (Intel Xeon)."]}